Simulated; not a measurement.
{"formula": "Sr2IrO4", "space_group": "I4/mmm", "property": "surface energy and work function", "of": {"face": "(1 0 1)", "terminations": ["O, with Sr at 0.55 Å beneath it as cut", "Sr, with O at 0.71 Å beneath it as cut"]}, "method": {"name": "r²SCAN on a slab", "program": "dft", "known_error": "In our r²SCAN tests on four faces of Fe and Ni, work functions were 0.25 to 1.0 eV too low, and Fe's mean surface energy matched measurement; other magnets' are untested."}, "notes": ["The slab was started in the crystal's magnetic order, and no other was tried at the face.", "The surface stress is rough: in our test on one face of a metal, it went from 0.8 to 1.9 N/m with the mesh and the thickness.", "The moments are sizes, for each element's outermost atoms, however deep those lie. Each is within a sphere whose radius is about 0.4 of its atom's shortest bond, so a change in that bond at the face changes the value by that alone.", "The cut breaks 30.9 Sr–O (2.69 to 2.77 Å) and 3.9 Ir–O (1.96 Å) bonds per nm², for the two new faces together.", "The slab's two sides differ, so its energy and stress are their means, and any pair of numbers is in the order of the terminations.", "The slab is bare and stoichiometric. A learned potential (PET-OMat) chose its cut and starting positions, from which r²SCAN relaxed it, with its middle held. A reconstruction may have been missed, and no other thickness was tried.", "The values leave out spin–orbit coupling.", "The remaining notes are on the crystal's structure and ground state.", "A real form can lie above another if it is made at high pressure or temperature. DFT can also misrank two forms, as r²SCAN puts rutile above anatase, and hcp Co above bcc.", "Without a U, r²SCAN can turn an insulating oxide or halide with moments into a metal.", "The magnetic orders were compared without spin–orbit coupling, which is strong on Ir, and can change which is lowest.", "r²SCAN can give a metal moments that are too large, or that the real one lacks, and can choose the wrong order."], "caution": "The crystal's structure or ground state is in some doubt; see the notes after the results.", "structure": {"cell": {"a": 3.911, "c": 12.667}, "sites": [["Sr", "4e", 0, 0, 0.3538], ["Ir", "2a", 0, 0, 0], ["O", "4c", 0, 0.5, 0], ["O", "4e", 0, 0, 0.1626]], "relaxed_in": "r²SCAN", "starting_structure": "a calculated one from the Materials Project", "slab": {"atoms": 21, "thickness_A": 11.2, "surface_cell": {"a": 3.91, "b": 6.91, "gamma": 106.4}}}, "values": {"mean_surface_energy_J_per_m2": 1.22, "work_function_eV": [3.83, 2.23], "mean_tensile_surface_stress_averaged_over_directions_N_per_m": 1.8, "outer_atoms_move_out_from_slab_middle_A": [{"O": -0.11}, {"Sr": -0.1}], "moment_within_spheres_of_topmost_atoms_μB": [{"Ir": 0.72}, {"Ir": 0.83}], "their_moment_within_spheres_in_the_crystal_μB": [{"Ir": 0.42}, {"Ir": 0.42}]}, "ground_state": {"method": "r²SCAN", "program": "dft", "energy_above_hull_meV_per_atom": 26, "magnetic_order": "ferromagnetic", "kind_of_order_is_decided_in_this_method": false}, "notes_on_the_results": {"notes": ["Another cut of this face gives 1.19 J/m², as the mean of its two sides.", "Another cut of this face gives 1.18 J/m², as the mean of its two sides.", "Another cut of this face gives 1.2 J/m².", "The remaining notes are on the crystal's structure and ground state.", "Another structure of this formula, a measured one (COD 1521812) in space group I4_1/acd, lies 19 meV per atom below the crystal.", "The magnetic order is undecided, since the lowest states are too close to rank with confidence.", "Spin–orbit coupling takes the ground state's density of states at the Fermi level from 0.30 to 0.36 per eV per atom.", "Spin–orbit coupling takes the ground state's largest spin moment from 0.42 to 0.14 μB."]}, "run_times": {"this_property": ["The learned potential PET-OMat, screening and relaxations of candidate slabs, 3 runs (at most 96 atoms): from 71 s (1 face) to 3.8 min (13 faces) on 16 vCPUs (Intel Xeon), summing to 6.2 min.", "r²SCAN relaxation in a fixed cell, 6 runs (spin-polarised, cell with vacuum): from 64 s (14 atoms, 100 k-points, 4 steps) to 36 min (42 atoms, 30 k-points, 17 steps) on 16 vCPUs, summing to 1.8 h.", "r²SCAN single point, 10 runs (spin-polarised): from 21 s (14 atoms, 196 k-points, cell with vacuum) to 7.0 min (42 atoms, 56 k-points, cell with vacuum) on 16 vCPUs, summing to 29 min.", "r²SCAN single point (42 atoms, 56 k-points, spin-polarised, cell with vacuum): 17 min on 32 vCPUs (Intel Xeon).", "Together these used 47 vCPU-hours.", "These runs were for 6 cuts of its faces together."]}}